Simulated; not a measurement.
{"formula": "Mn14FeGa", "space_group": "Cmmm", "property": "a calculation that gave no result", "of": {"calculation": "magnetocrystalline anisotropy", "settings": {"functional": "r2SCAN", "self-consistent": false}}, "method": {"name": "magnetocrystalline anisotropy, for the crystal as relaxed in r²SCAN", "program": "dft"}, "notes": ["The remaining notes are on the crystal's structure and ground state.", "r²SCAN puts the magnetic metals Cr, Fe and Co too low in energy beside many of their compounds, so one that has been made can seem unstable, most of all where that element is among its competing phases.", "r²SCAN can give a metal moments that are too large, or that the real one lacks, and can choose the wrong order.", "r²SCAN's large moments on Mn made several metals' volumes over 5% too large in our tests."], "structure": {"cell": {"a": 6.116, "b": 8.653, "c": 8.624}, "sites": [["Mn", "2a", 0, 0, 0], ["Mn", "2b", 0.5, 0, 0], ["Mn", "4e", 0.25, 0.25, 0], ["Mn", "4f", 0.25, 0.25, 0.5], ["Mn", "8n", 0, 0.2529, 0.2556], ["Mn", "8o", 0.2541, 0, 0.2564], ["Fe", "2c", 0.5, 0, 0.5], ["Ga", "2d", 0, 0, 0.5]], "relaxed_in": "r²SCAN", "starting_structure": "a calculated one from the Alexandria database"}, "ground_state": {"method": "r²SCAN", "program": "dft", "energy_above_hull_meV_per_atom": 31, "magnetic_order": "ferrimagnetic"}, "notes_on_the_results": {"notes": ["The anisotropy is not settled, since the spins' response to spin–orbit coupling comes out unstable. An unstable response may be the method's fault, or the calculated collinear order may be no minimum.", "The remaining notes are on the crystal's structure and ground state.", "The crystal's relaxation began in space group Amm2 with 16 atoms in the primitive cell, and ended within 0.03 Å of the higher symmetry of space group Cmmm."]}, "run_times": {"this_calculation": ["r²SCAN single point with force-theorem magnetic anisotropy, stopped by an error, 3 runs (16 atoms, 180 k-points, spin-polarised): 2.0 to 4.3 min each on 16 vCPUs (AMD EPYC), summing to 8.8 min."]}}